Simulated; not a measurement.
{"formula": "MnPd14Au", "space_group": "P4/mmm", "property": "electric field gradients and quadrupole couplings", "method": {"name": "r²SCAN", "program": "our DFT code", "known_error": "These runs use our DFT code's usual PAW data, as the ground state did."}, "notes": ["The gradients are for atoms at rest. Vzz is the tensor's principal value of largest size. A coupling is the size of eQVzz/h, for the isotope's tabulated quadrupole moment Q (Stone, IAEA, INDC(NDS)-0833, 2021). A site's number counts its element's sites in the structure's order.", "Spin–orbit coupling is left out, which can move the gradients at and beside Au. In our tests it moved some heavy elements' by next to nothing, and Bi's in Bi₂Se₃ by over half.", "The gradients are those of the magnetic state, whose order, uneven filling of the orbitals or slight distortion can give a site a gradient or an asymmetry that the structure's symmetry forbids. Where it makes a site's atoms differ, the largest is given. An NQR line leaves out the hyperfine field of that order, which would split it.", "The remaining notes are on the crystal's structure and ground state.", "r²SCAN can give a metal moments that are too large, or that the real one lacks, and can choose the wrong order."], "caution": "Some of these results are doubtful; see the notes after them.", "values": {"sites": {"Mn": {"Vzz_1e21_V_per_m2": -0.67, "asymmetry": 0.0, "isotope": "55Mn", "quadrupole_coupling_size_MHz": 5.33, "highest_NQR_line_MHz": 1.6}, "Pd1": {"Vzz_1e21_V_per_m2": -2.21, "asymmetry": 0.0, "isotope": "105Pd", "quadrupole_coupling_size_MHz": 35.3, "highest_NQR_line_MHz": 10.6}, "Pd2": {"Vzz_1e21_V_per_m2": -2.73, "asymmetry": 0.0, "isotope": "105Pd", "quadrupole_coupling_size_MHz": 43.6, "highest_NQR_line_MHz": 13.1}, "Pd3": {"Vzz_1e21_V_per_m2": -0.58, "asymmetry": 0.21, "isotope": "105Pd", "quadrupole_coupling_size_MHz": 9.32, "highest_NQR_line_MHz": 2.77}, "Pd4": {"Vzz_1e21_V_per_m2": -3.04, "asymmetry": 0.82, "isotope": "105Pd", "quadrupole_coupling_size_MHz": 48.5, "highest_NQR_line_MHz": 13.2}, "Pd5": {"Vzz_1e21_V_per_m2": -1.36, "asymmetry": 0.53, "isotope": "105Pd", "quadrupole_coupling_size_MHz": 21.7, "highest_NQR_line_MHz": 6.21}, "Au": {"Vzz_1e21_V_per_m2": 1.98, "asymmetry": 0.0, "Vzz_axis": "along c", "isotope": "197Au", "quadrupole_coupling_size_MHz": 26.1, "highest_NQR_line_MHz": 13.1}}}, "structure": {"cell": {"a": 5.541, "c": 7.868}, "sites": [["Mn", "1a", 0, 0, 0], ["Pd", "1b", 0, 0, 0.5], ["Pd", "1d", 0.5, 0.5, 0.5], ["Pd", "2e", 0, 0.5, 0.5], ["Pd", "2f", 0, 0.5, 0], ["Pd", "8r", 0.2475, 0.2475, 0.2497], ["Au", "1c", 0.5, 0.5, 0]], "relaxed_in": "r²SCAN", "starting_structure": "a calculated one from the Alexandria database"}, "ground_state": {"method": "r²SCAN", "program": "our DFT code", "energy_above_hull_meV_per_atom": 4, "magnetic_order": "ferromagnetic"}, "notes_on_the_results": {"notes": ["By Löwdin's projections in our DFT code, Au's d orbitals hold 9.70 electrons, and dxy + dx²−y² − (dxz + dyz)/2 − dz² is 0.00, with z along the axis of Vzz. These counts move charge from anions to cations, so they compare only between sites with like neighbours, and to about 0.03 electron. A positive imbalance makes Vzz more positive, but uneven p orbitals, which aren't counted, often outweigh it.", "The gradient at Pd1, Pd2, Pd3, Pd4 and Pd5 is what is left of large parts that cancel. In our repeats of gradients over 0.3 × 10²¹ V/m² that passed our other checks, our DFT code's and VASP's sizes differed by over a quarter at 3 of 36 sites of Pd.", "The gradient at Au is less sure than the known error says. Those of linear gold(I) were 11 to 38% too small, and those of square-planar gold(III) up to 1.9 mm/s off, most of all where the measured one is near zero.", "At Mn, Pd1, Pd2, Pd3, Pd4 and Pd5, a coarser mesh of k-points may change the gradient by up to a quarter, or by 0.04 × 10²¹ V/m² where it is small.", "Where the asymmetry is near 1, Vzz's sign and axis say little."]}, "run_times": {"this_property": ["Our DFT code, r²SCAN single point with electric field gradients (16 atoms, 768 k-points, spin-polarised): 69 s on 16 vCPUs (Intel Xeon).", "Our DFT code, r²SCAN single point with electric field gradients on a coarser k-mesh as a check (16 atoms, 392 k-points, spin-polarised): 1.7 min on 4 vCPUs (Intel Xeon).", "Our DFT code, r²SCAN single point (16 atoms, 864 k-points, spin-polarised): 2.6 min on 16 vCPUs (Intel Xeon).", "Together these used 66 vCPU-minutes."]}}